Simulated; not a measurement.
{"formula": "BaMoO4", "space_group": "I4_1/a", "property": "point defect", "of": {"defect": "N on O's site"}, "method": {"name": "HSE06 supercell at one k-point, with the atoms held where r²SCAN left them after a search in PBEsol, and corrected for its size", "program": "VASP 6.6.1, with our DFT code for the band gap and the permittivities, and pydefect 0.10.1 for the correction", "known_error": "Only two deep acceptors' levels were checked, which were 0.06 and 0.13 eV deeper than measured."}, "notes": ["Charges from +3 to −1 were calculated, in a supercell of 60 atoms whose images lie 10.9 Å apart. There, at one mean-value k-point, away from Γ, VASP relaxed 14 defect structures with PBEsol, and then, with r²SCAN, the best at each charge that the defect held. A relaxation stops, often at its first step in the second functional, once it is predicted to gain under 4 meV more in the first or 8 meV in the second, and that gain is counted. One that runs out of steps may have up to 50 meV left. The size correction (after Kumagai and Oba) uses a static permittivity of 8.0 to 10.2 by axis.", "In such a compound of Mo, HSE06's gap may be too wide as well as too narrow, and the levels' depths err with it.", "The remaining notes are on the crystal's structure and ground state.", "In a wide-gap oxide of Ti, V, Nb, Ta, Mo or W, the gap in r²SCAN is typically 0 to 15% below the measured edge of absorption, by our tests."], "caution": "Some of these results are doubtful; see the notes after them.", "values": {"host_band_gap_eV": 5.58, "stable_charges": null, "transition_levels": [{"charges": "+3/+2", "above_valence_band_eV": 1.31, "below_conduction_band_eV": 4.27}, {"charges": "+2/0", "above_valence_band_eV": null, "below_conduction_band_eV": null}, {"charges": "0/-1", "above_valence_band_eV": 2.51, "below_conduction_band_eV": 3.07}]}, "structure": {"origin_choice": 2, "cell": {"a": 5.616, "c": 12.758}, "sites": [["Ba", "4a", 0, 0.25, 0.125], ["Mo", "4b", 0, 0.25, 0.625], ["O", "16f", 0.1208, 0.0177, 0.7025]], "relaxed_in": "r²SCAN", "starting_structure": "a measured one from the Crystallography Open Database"}, "ground_state": {"method": "r²SCAN", "program": "our DFT code", "energy_above_hull_meV_per_atom": 0, "magnetic_order": "none"}, "notes_on_the_results": {"notes": ["VASP then ran HSE06 on five of the defect's structures and on the perfect cell, with the atoms held. Those are the states that were stable in r²SCAN or might become so, and the hybrid hasn't tested any other charge. The valence-band top is the perfect cell's highest level, moved by r²SCAN's step from its k-point to the true top, and the gap of 5.6 eV is HSE06's by our DFT code.", "The study in r²SCAN has these doubts. The closed shell at a charge of +1 came out unstable beside a stable open one, from whose structure it wasn't started. So a lower form or spin of it may have been missed, and its energy and levels aren't settled. The hybrid ran only on its structures, so a level beside a charge of +1 isn't settled here either.", "As the Fermi level rises through the gap, the defect's charge seems to go from +3 to +2, then 0, then −1. (+3/+2) lies 1.31 eV above the valence-band top and 4.27 eV below the conduction-band bottom. (+2/0) isn't settled, and came out 2.22 eV above the valence-band top and 3.36 eV below the conduction-band bottom. It takes more than one electron at once (negative U), and there the charge +1 lies 0.10 eV higher. (0/−1) lies 2.51 eV above the valence-band top and 3.07 eV below the conduction-band bottom.", "Counting from the valence-band top, the study from r²SCAN's energies, in the same gap, has (+3/+2) at 1.17 eV; (+2/0) at 2.06 eV; (0/−1) at 2.55 eV. Not all of that study's levels are settled.", "At a charge of −1, it has 1 Mo at 1.74 Å, where O had 1 Mo at 1.77 Å. At a charge of 0, with one unpaired electron and 65% of the atoms' spin on one N, it has 1 Mo at 1.83 Å, where O had 1 Mo at 1.77 Å. At a charge of +2, with one unpaired electron and 83% of the atoms' spin on one N and one O, it has 1 O at 1.34 Å and 1 Mo at 1.96 Å, where O had 1 Mo at 1.77 Å, and lies 1.5 Å off the site, and one Mo atom has moved 0.9 Å away from the defect's site. At a charge of +3, it has 2 O at 1.42 Å, where O had 1 Mo at 1.77 Å, and lies 1.5 Å off the site, and one Mo atom has moved 0.8 Å away from the defect's site.", "At a charge of −1, HSE06 leaves a force of 1.1 eV/Å, net of any in the perfect cell, on an atom, so that state might gain up to some tenths of an eV by relaxing.", "No charge more positive than +3 was calculated, though it may reach one, so a level may be missing. Only the nearest neighbours are listed, so longer bonds may be left out.", "The remaining notes are on the crystal's structure and ground state.", "Learned potentials relaxed some other structures of this formula and put them higher, and DFT didn't calculate them, so one may still be lower."]}, "run_times": {"this_property": ["Our DFT code, r²SCAN single point (12 atoms, 4×4×4 k-mesh): 4 s on 4 vCPUs (AMD EPYC).", "Our DFT code, HSE06 single point with band energies (12 atoms, 32 k-points, bands at 1 k-point): 16 s on 16 vCPUs (AMD EPYC).", "Our DFT code, r²SCAN single point with band energies (12 atoms, 5×5×5 k-mesh, bands at 4 k-points): 7 s on 4 vCPUs (Intel Xeon).", "Our DFT code, r²SCAN DFPT Γ-point phonons, permittivity and Born charges with their ground state (12 atoms, 4×4×4 k-mesh, 4×4×4 k-mesh for the density and further k-points of its own for the field's response): 12 s on 16 vCPUs (AMD EPYC).", "pydefect, finite-size charge corrections, 20 runs: 2 to 3 s each on 4 vCPUs, summing to 44 s.", "Its runs, timed or not, include those on the perfect crystal, and the semilocal search for the defect's structures."]}}